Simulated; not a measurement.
{"formula": "C16H20FeLiN", "space_group": "P-1", "property": "refractive index and optical absorption", "method": {"name": "r²SCAN+rVV10 by independent particles, moved to HSE06's gap, without excitons, local fields, phonons or spin–orbit coupling", "program": "dft"}, "notes": ["The onsets rest on HSE06's gap, which is too narrow in such crystals, and leave out excitons, which lower a real edge and so take back much of that error, or reverse it. In our two tests, that gap lay 0.3 and 0.4 eV above the measured edge of absorption.", "Coordinates of k are in the reciprocal axes of the conventional cell.", "The remaining notes are on the crystal's structure and ground state.", "In a crystal of molecules, the gap in r²SCAN+rVV10 was typically 35 to 45% narrower than by G₀W₀ in our tests."], "caution": "Some of these results are doubtful; see the notes after them.", "structure": {"cell": {"a": 7.375, "b": 9.183, "c": 10.287, "alpha": 107.33, "beta": 98.28, "gamma": 101.74}, "sites": [["Li", "2i", 0.0702, 0.1074, 0.4654], ["Fe", "2i", 0.2583, 0.3096, 0.7309], ["C", "2i", 0.0001, 0.1361, 0.6598], ["C", "2i", 0.0266, 0.7075, 0.2903], ["C", "2i", 0.0742, 0.3751, 0.8513], ["C", "2i", 0.0867, 0.6909, 0.6873], ["C", "2i", 0.1055, 0.1537, 0.2041], ["C", "2i", 0.1241, 0.1259, 0.778], ["C", "2i", 0.1662, 0.2694, 0.895], ["C", "2i", 0.1977, 0.9824, 0.7729], ["C", "2i", 0.3574, 0.966, 0.6922], ["C", "2i", 0.3789, 0.8564, 0.1008], ["C", "2i", 0.385, 0.4081, 0.6014], ["C", "2i", 0.41, 0.253, 0.5824], ["C", "2i", 0.4613, 0.5942, 0.1872], ["C", "2i", 0.4647, 0.8938, 0.255], ["C", "2i", 0.465, 0.5023, 0.7441], ["C", "2i", 0.4988, 0.7503, 0.2856], ["N", "2i", 0.033, 0.8396, 0.7068], ["H", "2i", 0.0422, 0.4057, 0.3471], ["H", "2i", 0.0448, 0.1567, 0.1009], ["H", "2i", 0.0818, 0.495, 0.9135], ["H", "2i", 0.1111, 0.6572, 0.3513], ["H", "2i", 0.1502, 0.0451, 0.1894], ["H", "2i", 0.1674, 0.6877, 0.7847], ["H", "2i", 0.1698, 0.6695, 0.6075], ["H", "2i", 0.2288, 0.2552, 0.2533], ["H", "2i", 0.2574, 0.2961, 0.9959], ["H", "2i", 0.2518, 0.9878, 0.8804], ["H", "2i", 0.2356, 0.7783, 0.0711], ["H", "2i", 0.298, 0.9422, 0.5814], ["H", "2i", 0.3208, 0.4475, 0.5214], ["H", "2i", 0.3709, 0.9652, 0.08], ["H", "2i", 0.3592, 0.9318, 0.3133], ["H", "2i", 0.3723, 0.1547, 0.4847], ["H", "2i", 0.405, 0.8624, 0.6985], ["H", "2i", 0.3976, 0.5581, 0.0775], ["H", "2i", 0.4646, 0.7997, 0.0335], ["H", "2i", 0.4659, 0.6244, 0.7923]], "relaxed_in": "r²SCAN+rVV10", "starting_structure": "a measured one from the Crystallography Open Database"}, "values": {"refractive_index_at_long_wavelengths": 1.74, "electronic_permittivity": 3.04, "refractive_index_at_589_nm": 1.77, "refractive_index_at_589_nm_by_polarisation": {"at 27° from c": 1.72, "at 19° from b": 1.74, "at 30° from a": 1.84}, "birefringence_at_long_wavelengths": 0.099, "birefringence_at_589_nm": 0.117, "abbe_number": 41, "onset_of_direct_absorption_at_1_per_μm_eV": 4.76, "onset_above_band_gap_eV": 0.04, "onset_of_direct_absorption_at_10_per_μm_eV": 6.18, "direct_absorption_at_589_nm_per_μm": 0, "efficiency_of_an_ideal_solar_cell_0.5_μm_thick_by_direct_absorption_percent": 0.0}, "ground_state": {"method": "r²SCAN+rVV10", "program": "dft", "energy_above_hull_meV_per_atom": 172, "magnetic_order": "none"}, "notes_on_the_results": {"notes": ["The shift to HSE06's gap, of 1.67 eV, is probably set by d or f levels. It would then be false for the other transitions, and this spectrum far from the real one.", "Every transition is moved up by 1.67 eV, which makes the least direct gap 4.72 eV, as in HSE06. That is also its band gap.", "The transition across r²SCAN+rVV10's least direct gap, at the zone-boundary point k = (0.5, −0.5, 0.5), is weak: its Kane energy 2|p|²/m is 0.02 eV, as a mean over polarisations. The first transition at that point whose mean Kane energy is 1 eV or more lies 1.95 eV higher.", "Some polarisation reaches 1 per μm at 4.72 eV, but from 5.43 to 5.74 eV none does, and only at 5.82 eV do they all. The first polarisation lies at 37° from a and the last at 42° from b, 89° apart. In between, the strongest absorption falls back to 0.01 per μm, at 5.58 eV.", "Up to 12 eV, the mean ε₂, smoothed by 0.1 eV, has peaks of 0.28 at 5.0 eV, 4.9 at 6.8 eV and 3.5 at 8.8 eV.", "A weaker band lies below the main absorption, and the onset at 1 per μm may be either's.", "If this gap lies between the filled and the empty d levels of Fe, HSE06 may overstate it, since in pyrite it sets such levels over 1 eV farther apart than GW does (Zhang and Jiang, 2021, Front. Chem. 9, 747972). The onsets would then be too high, and the index too low.", "The remaining notes are on the crystal's structure and ground state.", "Its volume ends 5% smaller than in the measured structure from which it began. The calculation leaves out thermal and zero-point expansion."], "on_the_method": {"known_error": "In our test on pyrite, in which so large a shift was set by d levels, this method put the edge of absorption over 1 eV too high."}}, "run_times": {"this_property": ["HSE06 single point with band energies (78 atoms, 12 k-points, bands at 7 k-points): 50 s on 32 vCPUs (Intel Xeon).", "r²SCAN+rVV10 single point with independent-particle optics (78 atoms, 36 k-points, 286 bands, k·p interpolation between the k-points): 61 s on 16 vCPUs (AMD EPYC).", "r²SCAN+rVV10 single point with independent-particle optics (78 atoms, 36 k-points, 1 k-point for the optics, 114 empty bands): 40 s on 16 vCPUs (Intel Xeon).", "Together these used 54 vCPU-minutes."]}}